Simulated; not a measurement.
{"formula": "SrAgGa6", "space_group": "P4/mmm", "property": "surface energy and work function", "of": {"face": "(1 0 1)", "termination": "half a plane of Sr, with Ga at 0.68 Å beneath it as cut"}, "method": {"name": "r²SCAN on a slab", "program": "dft", "known_error": "In our r²SCAN tests, work functions were 0.2 eV too low on average and up to 0.7 (37 faces of 16 crystals), and five elements' mean surface energies within 21% of measurement; compounds' are untested."}, "notes": ["The surface stress is rough: in our test on one face of a metal, it went from 0.8 to 1.9 N/m with the mesh and the thickness.", "The cut leaves half of one plane on each side, and a face that ends in a whole plane can have very different values.", "The cut breaks 19.4 Sr–Ga (3.43 to 3.45 Å), 17.0 Ga–Ga (2.63 to 3.22 Å) and 4.9 Ag–Ga (2.65 Å) bonds per nm², for the two new faces together.", "The slab is bare and stoichiometric. A learned potential (PET-OMat) chose its cut and starting positions, from which r²SCAN relaxed it. A reconstruction may have been missed, and no other thickness was tried."], "values": {"surface_energy_J_per_m2": 0.88, "work_function_eV": 3.5, "tensile_surface_stress_averaged_over_directions_N_per_m": 0.6, "outer_atoms_move_out_from_slab_middle_A": {"Sr": -0.21}}, "structure": {"cell": {"a": 4.548, "c": 7.84}, "sites": [["Sr", "1a", 0, 0, 0], ["Ag", "1b", 0, 0, 0.5], ["Ga", "2h", 0.5, 0.5, 0.1591], ["Ga", "4i", 0, 0.5, 0.3268]], "relaxed_in": "r²SCAN", "starting_structure": "a calculated one from the Open Quantum Materials Database", "slab": {"atoms": 48, "thickness_A": 11.8, "surface_cell": {"a": 4.55, "b": 18.13, "gamma": 90.0}}}, "ground_state": {"method": "r²SCAN", "program": "dft", "energy_above_hull_meV_per_atom": 9, "magnetic_order": "none"}, "notes_on_the_results": {"notes": ["Another cut of this face gives 0.9 J/m², as the mean of its two sides."]}, "run_times": {"this_property": ["The learned potential PET-OMat, first guess at the structure, which DFT may not use (8 atoms): 7 s on 4 vCPUs (AMD EPYC).", "The learned potential PET-OMat, screening and relaxations of candidate slabs, 3 runs (at most 112 atoms): from 78 s (1 face) to 6.5 min (12 faces) on 16 vCPUs (AMD EPYC), summing to 9.8 min.", "r²SCAN relaxation in a fixed cell, 5 runs (cell with vacuum, 5 steps): from 22 s (16 atoms, 64 k-points) to 1.9 min (48 atoms, 16 k-points) on 16 vCPUs, summing to 5.8 min.", "r²SCAN single point, 7 runs: from 31 s (16 atoms, 648 k-points) to 98 s (32 atoms, 72 k-points, cell with vacuum) on 16 vCPUs, summing to 5.6 min.", "r²SCAN single point, 3 runs (8 atoms): from 38 s (1,296 k-points) to 94 s (1,224 k-points) on 4 vCPUs (Intel Xeon), summing to 3.2 min.", "Together these used 5.9 vCPU-hours.", "These runs were for 5 cuts of its faces together."]}}